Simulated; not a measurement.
{"formula": "Sc6Fe2Co", "space_group": "Immm", "property": "orbital make-up of the electronic states", "method": {"name": "r²SCAN, with Löwdin's projections of the states", "program": "our DFT code", "known_error": "In our tests on 61 crystals, our DFT code and VASP agreed within 0.05 eV on a centre and 1 point on a share nine times in ten, but another choice of orbitals often changes a share by 10 to 60% of itself, and typically moves a centre by 0.1 eV, or by 0.3 for an early metal's d and 0.7 for a metal's p."}, "notes": ["Our DFT code projects the states on free atoms' orbitals, made orthogonal by Löwdin's method, and our own script averages over energy, so counts and shares are approximate.", "A shell's centre is the mean energy of the middle 80% of its filled states, over all its element's atoms, and its marks are the means around their 10% and 90% points. Its count includes its share of the bonds, so a formally empty shell has one too.", "Energies are from the Fermi level, and states are counted down to −12 eV, or −17 for Sc 3d. A shell may have gaps between its marks, so its centre is a mean and needn't be a level. Weight in a distant band can pull a mark far out, and the centre too.", "Densities of states are of both spins, and are converged to about 5%, except beside narrow peaks and in dips. Those at the Fermi level are averaged over about 0.1 eV, so beside a steep edge they take in its tail.", "The rest of the states lies in shells that aren't named, such as most elements' outer s, or in no orbital, as between the atoms. Most metals' empty p shells aren't projected on, so their neighbours' counts and shares take in part of that weight.", "The d shell of Sc is wide enough to take in part of the neighbours' states, so its weight in the filled states and at the Fermi level can be too high.", "The remaining notes are on the crystal's structure and ground state.", "r²SCAN puts the magnetic metals Cr, Fe and Co too low in energy beside many of their compounds, so one that has been made can seem unstable, most of all where that element is among its competing phases.", "r²SCAN can give a metal moments that are too large, or that the real one lacks, and can choose the wrong order."], "values": {"filled_shells": {"Sc 3d": {"electrons_per_atom": 1.9, "centre_eV": -1.37, "lower_mark_eV": -3.0, "upper_mark_eV": -0.3}, "Fe 3d": {"electrons_per_atom": 6.8, "centre_eV": -2.38, "lower_mark_eV": -3.7, "upper_mark_eV": -0.8}, "Co 3d": {"electrons_per_atom": 7.9, "centre_eV": -1.83, "lower_mark_eV": -2.7, "upper_mark_eV": -0.9}}, "states_at_the_fermi_level_per_eV_per_atom": 0.75, "mean_states_per_eV_per_atom_in_ranges_from_the_fermi_level": {"−1.5 to 0 eV": 1.16, "−0.3 to 0 eV": 0.69, "0 to 0.3 eV": 0.94, "0 to 1.5 eV": 1.15}, "shares_at_the_fermi_level_percent": {"Sc 3d": 65, "Fe 3d": 12, "Co 3d": 4, "the rest": 19}, "states_at_the_fermi_level_per_eV_per_atom_of_its_element": {"Sc 3d": 0.73, "Fe 3d": 0.39, "Co 3d": 0.27}}, "structure": {"cell": {"a": 8.789, "b": 8.751, "c": 9.061}, "sites": [["Sc", "8l", 0, 0.1738, 0.2113], ["Sc", "8m", 0.3271, 0, 0.2552], ["Sc", "8n", 0.312, 0.2659, 0], ["Fe", "4e", 0.1333, 0, 0], ["Fe", "4g", 0, 0.3774, 0], ["Co", "2b", 0, 0.5, 0.5], ["Co", "2c", 0.5, 0.5, 0]], "relaxed_in": "r²SCAN", "starting_structure": "a calculated one from the Alexandria database"}, "ground_state": {"method": "r²SCAN", "program": "our DFT code", "energy_above_hull_meV_per_atom": 112, "magnetic_order": "ferrimagnetic"}, "notes_on_the_results": {"notes": ["Within 1.5 eV of the Fermi level the density of states, per eV and atom and averaged over about 0.1 eV, is highest (1.89) at +1.30 eV. Within 1.5 eV of the Fermi level it is lowest (0.68) at −0.10 eV."]}, "run_times": {"this_property": ["Our DFT code, r²SCAN single point with density of states (18 atoms, 6×6×6 k-mesh, 11×11×11 k-mesh for the density of states, spin-polarised): 4.5 min on 16 vCPUs (Intel Xeon)."]}}